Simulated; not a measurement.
{"material": "amorphous La₆₀Ti₂₅Zr₁₀Si₅ oxide", "nominal_atomic_percent": {"La": 22.22, "O": 62.96, "Si": 1.85, "Ti": 9.26, "Zr": 3.7}, "how_its_cells_were_made": "The learned potential PET-MAD-S 1.6 cooled 6 melts of about 99 atoms (starting temperature 3900 to 4400 K) at 85 to 96 K/ps, with its pressure corrected to DFT's, to 45% of their starting temperature, and then to 300 K in a few ps. VASP, in r²SCAN+rVV10 without spin, then relaxed each glass's atoms and volume at 0 K. Springs kept the hot anions from pairing. So fast a quench leaves more disorder than a real glass has, and the composition may really crystallise or unmix.", "cell": "Number 3 of 6. One cell's values scatter about the glass's.", "atoms_in_the_cell": {"La": 22, "O": 63, "Si": 2, "Ti": 9, "Zr": 4}, "structure": {"method": "A learned potential's quench, last relaxed in r²SCAN+rVV10 by our DFT code.", "cubic_cell_side_angstrom": 11.271, "positions_angstrom": {"La": [[9.61, 5.7, 4.0], [7.08, 8.07, 5.66], [10.97, 0.23, 6.53], [1.92, 5.37, 3.89], [5.1, 6.11, 9.97], [3.32, 11.2, 0.84], [11.08, 10.34, 0.09], [5.39, 2.53, 9.83], [8.81, 1.47, 9.36], [4.89, 4.78, 6.07], [0.33, 5.77, 10.26], [3.03, 11.07, 8.12], [0.38, 2.07, 2.37], [4.61, 7.52, 2.9], [8.09, 7.95, 0.73], [11.18, 4.02, 6.9], [8.6, 4.03, 0.56], [4.72, 2.93, 2.7], [0.4, 7.74, 6.74], [8.54, 2.05, 4.1], [2.46, 10.08, 4.23], [6.47, 0.41, 6.63]], "O": [[8.17, 10.3, 5.46], [8.37, 5.94, 2.03], [6.7, 8.89, 3.12], [5.12, 6.97, 7.5], [1.35, 9.96, 2.02], [7.28, 2.0, 11.2], [2.36, 3.68, 1.71], [6.95, 2.18, 8.15], [6.83, 7.86, 9.98], [7.67, 10.51, 8.71], [7.79, 0.05, 2.8], [2.89, 6.49, 5.97], [1.23, 1.04, 0.43], [2.44, 3.72, 6.45], [9.16, 3.79, 8.42], [9.2, 7.88, 4.72], [6.74, 6.15, 4.11], [1.2, 4.03, 8.93], [0.19, 5.81, 5.44], [9.2, 1.61, 6.77], [2.63, 1.21, 3.28], [4.23, 9.84, 2.47], [10.13, 8.9, 2.12], [7.18, 5.06, 7.13], [6.99, 4.79, 9.96], [2.86, 2.79, 10.47], [9.18, 3.94, 5.54], [2.73, 5.54, 11.02], [2.42, 9.18, 6.71], [9.3, 0.52, 0.6], [10.53, 6.05, 8.16], [2.07, 0.54, 5.85], [2.17, 7.76, 3.26], [4.26, 4.36, 8.5], [10.88, 0.63, 9.46], [4.2, 5.24, 3.64], [9.73, 3.37, 2.63], [6.78, 2.67, 5.58], [4.21, 8.44, 10.52], [9.55, 8.84, 10.3], [2.0, 10.06, 10.14], [5.15, 9.9, 7.77], [4.67, 0.05, 10.14], [4.67, 8.39, 5.1], [8.34, 7.63, 7.74], [4.14, 2.78, 4.88], [1.48, 1.69, 8.15], [1.8, 7.43, 8.91], [10.35, 0.55, 4.04], [6.95, 10.15, 0.21], [0.14, 6.32, 2.47], [10.42, 9.57, 7.75], [5.33, 11.19, 4.64], [4.12, 1.8, 7.86], [0.97, 3.05, 4.46], [4.7, 3.96, 0.44], [9.27, 6.01, 10.66], [10.76, 3.33, 11.03], [1.05, 7.87, 0.32], [6.01, 6.35, 1.43], [5.56, 0.8, 1.79], [0.08, 9.55, 4.97], [6.87, 3.93, 2.56]], "Si": [[6.86, 5.56, 2.59], [3.08, 4.06, 0.29]], "Ti": [[8.93, 9.11, 8.65], [2.37, 8.3, 10.32], [3.81, 7.88, 6.61], [2.48, 2.08, 4.96], [2.83, 3.21, 8.11], [7.91, 3.39, 6.88], [0.69, 8.06, 2.16], [5.9, 10.58, 3.09], [7.51, 0.43, 0.98]], "Zr": [[9.56, 9.8, 3.99], [5.85, 9.66, 9.69], [0.81, 2.18, 10.07], [8.46, 5.75, 8.77]]}}, "density": {"method": "The volume that VASP's r²SCAN+rVV10 gave after the learned potential's quench.", "known_error": "It was 4% from the measured density (root mean square) in 45 oxide glasses and dense films.", "g_per_cm3": 5.7}, "thermal_conductivity": {"method": "Calculated by the harmonic theory of Allen and Feldman, in r²SCAN+rVV10 without spin, by our plane-wave PAW DFT code. That relaxed the cell's atoms again at its volume, to 0.003 eV/Å, and found its force constants by perturbation theory, at 500 eV and Γ. They were interpolated to 4×4×4 wavevectors, with the long-ranged forces of the Born charges. A mode's diffusivity sums its couplings to the others by the heat flux, and we gave that sum's delta function a Gaussian's standard deviation of 0.97 meV, which is four spacings of the lower half of the modes. The modes have Bose–Einstein statistics, and the structure is frozen at every temperature. Anharmonicity, the long free paths of sound waves, any electrons' heat and a film's interfaces are left out.", "known_error": "It usually reads low, and it failed its check on films. For about 55 bulk oxide glasses at room temperature, it gave a median 0.8 of the measured value, and 0.65 to 1.1 for eight in ten. About a quarter of those were measured as diffusivities, which we multiplied by our own heat capacities. For 19 oxide and nitride films the median was 0.8 too, but that range was 0.5 to 1.6, and it predicted the changes between one laboratory's films no better than assuming none. In–Zn and In–Ga–Zn oxides read 0.45 to 0.75, and no oxide of Hf or Zr could be checked. Other temperatures are nearly unchecked, and the cold values can be much lower still, as Si₃N₄'s was at 100 K.", "at_300_k_w_per_m_k": 0.787, "along_x_y_and_z_at_300_k_w_per_m_k": [0.841, 0.755, 0.766], "by_temperature_w_per_m_k": {"100 K": 0.42, "150 K": 0.565, "200 K": 0.667, "250 K": 0.738, "300 K": 0.787, "400 K": 0.848, "500 K": 0.88, "600 K": 0.9}}, "dielectric_response": {"method": "Perturbation theory in r²SCAN+rVV10 by our DFT code, on a shifted 2×2×2 mesh, with the ions' part from the harmonic modes at Γ. One soft mode can dominate that part in a cell.", "known_error": "These weren't themselves checked against measurements. In 356 oxide cells both constants were a median 2% above those of a method in VASP, whose static constant erred by about 25% against measured oxides. That one was 1.6 to 1.8 times too high for five of nine films with much La or Zr, and only 0.4 to 0.6 of the four highest measured constants, those of Nb₂O₅, SrTa₂O₆, LaLuO₃ and a bismuth borate.", "electronic_dielectric_constant": 4.39, "static_dielectric_constant": 26.1, "mean_born_charges_e": {"La": 4.23, "O": -2.5, "Si": 3.16, "Ti": 4.24, "Zr": 4.97}}, "run_times": ["r²SCAN+rVV10 relaxation, perturbation theory with a field and Allen–Feldman sums in our DFT code (100 atoms): 685 s on 16 vCPUs (AMD EPYC)."]}